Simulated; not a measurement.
{"formula": "Au2TeSe", "space_group": "Cm", "property": "Bader charges", "method": {"name": "r²SCAN+rVV10, with Bader's analysis of the density", "program": "our DFT code", "known_error": "In our tests on over 100 crystals, our DFT code's and VASP's mean charges of an element differed by 0.01 e in the median, and by about 0.3 e at most, in perchlorates, where our DFT code's match a calculation with all the electrons."}, "notes": ["A Bader charge is not an oxidation state: in a salt it's usually smaller, and in an alloy it also counts how the atoms share the space.", "Our own script averages the atoms' charges, and gives any maximum of the density on a bond between two like atoms of a non-metal or metalloid to those atoms.", "Electrons between the atoms, as in an electride, count as an atom's unless the density has a maximum there.", "The values leave out spin–orbit coupling."], "values": {"mean_charges_e": {"Au": -0.07, "Te": 0.32, "Se": -0.18}, "mean_basin_volumes_Å3": {"Au": 24.3, "Te": 26.8, "Se": 23.4}}, "structure": {"cell": {"a": 8.154, "b": 3.872, "c": 6.601, "beta": 108.27}, "sites": [["Au", "2a", 0, 0, 0], ["Au", "2a", 0.4998, 0, 0.4803], ["Te", "2a", 0.176, 0, 0.7325], ["Se", "2a", 0.8364, 0, 0.2561]], "relaxed_in": "r²SCAN+rVV10", "starting_structure": "a calculated one from the Open Quantum Materials Database"}, "ground_state": {"method": "r²SCAN+rVV10", "program": "our DFT code", "energy_above_hull_meV_per_atom": 9, "magnetic_order": "none"}, "run_times": {"this_property": ["Our DFT code, r²SCAN+rVV10 single point with Bader charges (4 atoms, 2,304 k-points): 26 s on 16 vCPUs (AMD EPYC)."]}}